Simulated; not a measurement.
{"material": "amorphous SiO₂/largely crystalline HfO₂ with an oxide layer of 50% Gd and 50% Zr", "family": "dipole layers between amorphous silica and largely crystalline hafnia", "design": {"dopant": "Gd", "codopant": "Zr", "share": 50}, "added_cations_1e14_per_cm2": {"Gd": 3.63, "Zr": 3.63}, "method": "Learned potentials made this structure. NEP89 quenched the two films, and PET-MAD relaxed them, and then, with every mass set to 25 u, melted the middle of the stack at 5000 K, held it at 3200 K for 4.5 ps, cooled it to 1400 K in 9 ps and then to 100 K, and relaxed it. r²SCAN in VASP at 420 eV (PAW, Γ point, dipole correction) then relaxed it for up to 12 steps, towards 0.12 eV/Å. Atoms tagged 0 stayed where the potentials put them, and those tagged 2 moved as one body. A threshold shift is the vacuum step of a blank, which is the same stack with a layer of HfO₂, less this stack's. The learned potential is poor for open 4f shells, so it melted Y in place of Gd, and only the DFT relaxation tells the two apart. There Gd is trivalent, with its 4f electrons held in the core, so their levels are left out of the gap. Our DFT code has no PAW file of Eu, Gd or Yb with 4f in the core, so VASP calculated these cells. The undoped ones are our DFT code's.", "check_against_measurements": "This method missed its check: for six elements, differences between mean shifts were 0.32 V off, where 0.25 was allowed and predicting no change gives 0.44. That supports a large change's direction, and not its size. The other quantities are unchecked. Measured with Gd alone, in other stacks: about −0.35 V from a cap of unknown dose, though +0.11 V without the gate's silicon overlayer (Caraveo-Frescas et al., Applied Physics Letters, 2012). No measured shift was compared for Zr.", "limits": "There is no silicon channel, gate metal or fixed charge, and the layer was put at the interface by hand. The potentials have no explicit long-range electrostatics. PET-MAD's energies favour large dipoles more than r²SCAN's do, so it probably exaggerates differences between layers. The slab's free faces can set its gap. The melt's height is fixed by an assumed volume for each oxide, which the added thickness mostly repeats.", "note": "This is one small glass. Its step scatters from glass to glass by 0.6 to 1.2 V, depending on the layer, so only the mean of many is a prediction. A state's shares are of its weight inside VASP's PAW spheres, and another division would give other shares.", "zero_of_the_shifts": "The blank only adds HfO₂ to HfO₂, which should shift nothing, yet its vacuum step lies 0.26 ± 0.05 V from that of the stack with no layer, for an unknown cause. So the zero of these shifts is unsure by about that much, and those from the blank were mostly more negative than the measured ones. This layer's mean shift is negative from the blank and positive from the stack with no layer, so the calculation doesn't show which way it moves a threshold.", "threshold_shift_of_all_cells_V": {"mean": -0.202, "standard_error": 0.063, "cells": 128, "mean_from_the_stack_with_no_layer": 0.063}, "r2SCAN": {"vacuum_step_hafnia_less_silica_eV": 0.643, "slab_gap_eV": 4.037, "highest_filled_state_shares": {"Si": 0.0, "O": 0.91, "Hf": 0.03, "Zr": 0.02, "Gd": 0.04}, "lowest_empty_state_shares": {"Si": 0.0, "O": 0.15, "Hf": 0.8, "Zr": 0.02, "Gd": 0.02}, "threshold_shift_V": -1.039, "largest_force_left_eV_per_angstrom": 0.119, "dopants": {"Gd": {"effective_coordination_number": 5.55, "oxygen_bond_angstrom": 2.316, "share_of_its_oxygens_on_Si": 0.3, "share_of_its_oxygens_on_Hf": 0.65}, "Zr": {"effective_coordination_number": 5.41, "oxygen_bond_angstrom": 2.105, "share_of_its_oxygens_on_Si": 0.3, "share_of_its_oxygens_on_Hf": 0.65}}, "Si_O_Si_bridges": 44, "oxygens_on_one_Si": 9, "O_O_bonds": 0}, "structure_from_the_learned_potentials": {"cell_angstrom": [10.5, 10.5, 30.0], "elements": "Si O O Si Si Si Si O O Si Si O Si O O O O O O Si O O Si O O O O Si O Si O Si O O O O O O Si O O O Si O Si O Si Si O Si O Si Si O O Si O O O O O O O Si O Si O O O O O O O O O O Hf O O O O O O Hf Hf O Hf Hf Hf Hf O Hf O O Hf Hf Hf O O O O O O Hf Hf O O O O O O O Hf O O Hf O O O O O Hf O Hf O O O O O O O Hf O Hf O Hf Hf O O O Hf O Hf Hf O Zr O O Gd Zr O O O O O Zr O Gd O O Gd O Gd Zr O O", "tags": "1110011111001010100011011001101010001010101110000111001010011011011101011112112112111111121112112111212211211121221112212111221212211211211122111111111111111111111111", "positions_angstrom": [[10.488, 0.927, 13.789], [4.563, 4.57, 10.607], [5.963, 8.591, 11.517], [3.596, 3.694, 6.597], [5.059, 10.08, 8.417], [7.438, 2.918, 12.434], [5.156, 4.883, 12.071], [10.387, 10.258, 12.556], [0.27, 2.323, 13.004], [1.953, 7.276, 11.716], [6.963, 6.134, 8.184], [6.933, 4.547, 8.475], [0.521, 10.037, 11.042], [4.485, 0.013, 5.206], [8.561, 3.765, 13.278], [4.47, 0.942, 7.72], [3.227, 9.174, 14.384], [0.477, 1.61, 7.864], [4.698, 9.013, 7.269], [1.615, 8.083, 7.056], [2.006, 7.529, 16.82], [10.217, 5.774, 9.332], [4.222, 6.594, 6.55], [0.151, 4.434, 11.612], [7.819, 3.316, 10.88], [10.227, 4.294, 7.206], [6.672, 10.283, 8.583], [4.477, 9.106, 11.175], [7.308, 1.378, 12.878], [5.058, 1.201, 6.203], [4.559, 7.214, 18.382], [3.952, 9.093, 5.805], [10.111, 10.407, 9.752], [4.401, 7.62, 5.269], [2.312, 8.982, 5.846], [0.42, 6.954, 6.983], [2.766, 3.534, 15.378], [8.428, 6.353, 7.482], [4.372, 3.288, 9.624], [5.656, 6.439, 7.292], [0.924, 8.448, 11.111], [4.059, 3.789, 8.144], [3.096, 1.275, 11.518], [3.364, 2.223, 10.264], [7.187, 3.206, 9.381], [4.502, 2.638, 5.753], [7.608, 0.792, 7.684], [0.862, 3.185, 7.681], [8.03, 2.126, 8.556], [6.965, 7.302, 11.127], [1.793, 0.49, 11.022], [0.815, 4.935, 10.197], [9.959, 5.845, 7.722], [2.048, 3.235, 6.581], [8.445, 7.47, 11.602], [10.395, 0.1, 8.118], [6.804, 6.998, 9.544], [1.39, 3.783, 9.108], [3.802, 5.15, 5.948], [4.253, 9.492, 9.651], [10.483, 8.869, 15.208], [8.996, 0.065, 7.255], [0.028, 4.636, 14.467], [7.499, 0.226, 14.15], [0.916, 9.347, 7.856], [10.209, 3.833, 13.075], [5.767, 2.488, 9.63], [9.081, 0.957, 14.517], [6.688, 1.162, 6.368], [1.95, 6.016, 10.676], [2.917, 7.122, 7.464], [6.163, 6.157, 12.01], [6.023, 5.027, 19.224], [1.29, 0.761, 14.791], [3.5, 5.414, 19.947], [6.692, 0.32, 24.794], [5.673, 6.366, 16.912], [8.476, 3.734, 17.319], [8.622, 6.096, 23.154], [1.215, 0.8, 20.392], [8.083, 9.203, 13.904], [9.886, 4.056, 22.412], [5.085, 10.431, 18.635], [7.47, 3.535, 19.047], [9.261, 6.977, 18.754], [8.885, 10.188, 20.281], [4.084, 3.849, 18.649], [5.206, 6.787, 20.323], [0.114, 2.403, 21.329], [5.219, 5.896, 23.663], [9.147, 7.601, 20.901], [5.505, 2.393, 21.888], [3.823, 0.152, 20.89], [3.532, 9.487, 23.622], [6.83, 10.458, 19.975], [10.301, 5.986, 21.752], [7.558, 7.674, 22.447], [1.207, 3.789, 20.24], [4.626, 4.602, 16.902], [5.798, 10.172, 13.935], [6.604, 4.897, 24.637], [6.62, 5.016, 15.372], [0.324, 7.597, 22.917], [5.452, 9.938, 23.603], [2.417, 6.911, 18.726], [6.531, 8.39, 20.614], [7.366, 2.762, 22.704], [6.267, 6.096, 21.92], [3.081, 2.116, 18.187], [3.78, 7.509, 21.483], [1.944, 2.559, 22.538], [4.114, 2.9, 20.498], [2.696, 0.631, 22.366], [6.017, 7.967, 23.774], [7.578, 0.695, 18.232], [2.947, 0.136, 19.137], [5.979, 3.608, 12.732], [6.337, 0.352, 21.986], [4.578, 4.183, 22.64], [6.749, 2.065, 20.287], [3.465, 6.628, 24.165], [2.816, 4.148, 21.588], [8.91, 5.1, 19.626], [2.044, 1.976, 16.464], [8.5, 9.353, 23.065], [9.844, 0.888, 22.509], [1.362, 0.064, 17.463], [8.856, 2.483, 24.743], [8.77, 6.866, 14.865], [1.792, 5.722, 22.131], [4.412, 1.374, 23.19], [0.116, 4.166, 18.517], [2.086, 4.857, 17.815], [8.134, 1.012, 23.624], [0.601, 6.479, 19.616], [10.088, 9.433, 21.829], [8.258, 4.139, 23.838], [4.127, 6.399, 15.415], [4.107, 5.14, 13.239], [6.2, 8.014, 15.814], [2.415, 7.755, 22.921], [1.41, 9.686, 22.67], [4.779, 4.087, 14.948], [1.749, 9.311, 15.872], [3.488, 7.924, 11.715], [8.223, 8.507, 15.966], [3.206, 1.986, 12.935], [7.268, 0.093, 15.827], [9.798, 0.571, 18.44], [5.826, 0.997, 17.056], [0.367, 2.556, 17.321], [9.461, 2.564, 19.634], [2.325, 8.78, 19.305], [7.73, 6.619, 17.35], [10.176, 5.755, 17.164], [8.645, 5.061, 15.778], [5.281, 2.138, 15.179], [4.949, 7.841, 14.052], [4.155, 0.027, 11.894], [3.621, 0.464, 16.21], [9.795, 7.961, 13.218], [1.402, 6.954, 13.181], [1.856, 5.612, 15.626], [4.112, 0.607, 14.206], [9.236, 8.778, 17.783], [5.836, 2.737, 17.981]]}, "structure_after_r2SCAN": {"cell_angstrom": [10.5, 10.5, 30.0], "elements": "Si O O Si Si Si Si O O Si Si O Si O O O O O O Si O O Si O O O O Si O Si O Si O O O O O O Si O O O Si O Si O Si Si O Si O Si Si O O Si O O O O O O O Si O Si O O O O O O O O O O Hf O O O O O O Hf Hf O Hf Hf Hf Hf O Hf O O Hf Hf Hf O O O O O O Hf Hf O O O O O O O Hf O O Hf O O O O O Hf O Hf O O O O O O O Hf O Hf O Hf Hf O O O Hf O Hf Hf O Zr O O Gd Zr O O O O O Zr O Gd O O Gd O Gd Zr O O", "tags": "1110011111001010100011011001101010001010101110000111001010011011011101011112112112111111121112112111212211211121221112212111221212211211211122111111111111111111111111", "positions_angstrom": [[10.452, 0.978, 13.74], [4.621, 4.677, 10.539], [5.972, 8.698, 11.41], [3.596, 3.694, 6.597], [5.059, 10.08, 8.417], [7.428, 2.982, 12.39], [5.175, 4.987, 12.023], [10.392, 10.312, 12.51], [0.203, 2.383, 12.957], [1.978, 7.314, 11.674], [6.963, 6.134, 8.184], [6.933, 4.547, 8.475], [0.529, 10.078, 11.009], [4.485, 0.013, 5.206], [8.525, 3.848, 13.244], [4.47, 0.942, 7.72], [3.184, 9.256, 14.332], [0.477, 1.61, 7.864], [4.698, 9.013, 7.269], [1.615, 8.083, 7.056], [1.97, 7.644, 16.762], [10.225, 5.79, 9.322], [4.222, 6.594, 6.55], [0.144, 4.492, 11.584], [7.863, 3.356, 10.846], [10.227, 4.294, 7.206], [6.672, 10.283, 8.583], [4.462, 9.176, 11.141], [7.297, 1.445, 12.818], [5.058, 1.201, 6.203], [4.488, 7.324, 18.284], [3.952, 9.093, 5.805], [10.082, 10.408, 9.734], [4.401, 7.62, 5.269], [2.312, 8.982, 5.846], [0.42, 6.954, 6.983], [2.733, 3.614, 15.311], [8.428, 6.353, 7.482], [4.398, 3.349, 9.631], [5.656, 6.439, 7.292], [0.98, 8.505, 11.059], [4.059, 3.789, 8.144], [3.049, 1.346, 11.49], [3.365, 2.327, 10.278], [7.196, 3.215, 9.376], [4.502, 2.638, 5.753], [7.608, 0.792, 7.684], [0.862, 3.185, 7.681], [8.03, 2.126, 8.556], [6.967, 7.4, 11.076], [1.763, 0.578, 10.927], [0.831, 4.96, 10.18], [9.959, 5.845, 7.722], [2.048, 3.235, 6.581], [8.458, 7.58, 11.504], [10.395, 0.1, 8.118], [6.788, 7.027, 9.511], [1.39, 3.783, 9.108], [3.802, 5.15, 5.948], [4.19, 9.537, 9.62], [10.47, 8.955, 15.158], [8.996, 0.065, 7.255], [-0.017, 4.727, 14.405], [7.451, 0.278, 14.082], [0.916, 9.347, 7.856], [10.174, 3.9, 13.038], [5.773, 2.51, 9.646], [9.044, 0.99, 14.464], [6.688, 1.162, 6.368], [1.966, 6.052, 10.631], [2.917, 7.122, 7.464], [6.169, 6.274, 11.989], [5.973, 5.176, 19.086], [1.253, 0.84, 14.731], [3.456, 5.526, 19.861], [6.609, 0.454, 24.665], [5.628, 6.438, 16.872], [8.409, 3.833, 17.231], [8.539, 6.231, 23.025], [1.163, 0.959, 20.268], [8.035, 9.253, 13.837], [9.803, 4.19, 22.283], [5.025, 10.563, 18.553], [7.413, 3.657, 18.952], [9.203, 7.09, 18.663], [8.805, 10.313, 20.186], [4.008, 3.95, 18.566], [5.141, 6.921, 20.217], [0.048, 2.545, 21.237], [5.136, 6.031, 23.534], [9.075, 7.727, 20.787], [5.422, 2.532, 21.778], [3.748, 0.249, 20.788], [3.449, 9.622, 23.493], [6.763, 10.597, 19.878], [10.222, 6.118, 21.645], [7.475, 7.809, 22.318], [1.144, 3.917, 20.138], [4.559, 4.7, 16.834], [5.766, 10.244, 13.839], [6.521, 5.032, 24.508], [6.553, 5.114, 15.31], [0.241, 7.732, 22.789], [5.369, 10.073, 23.474], [2.372, 7.024, 18.655], [6.46, 8.52, 20.49], [7.283, 2.897, 22.575], [6.186, 6.233, 21.795], [3.032, 2.224, 18.076], [3.699, 7.644, 21.348], [1.861, 2.694, 22.409], [4.019, 3.01, 20.398], [2.613, 0.766, 22.237], [5.934, 8.101, 23.645], [7.507, 0.841, 18.145], [2.883, 0.254, 19.047], [5.976, 3.69, 12.64], [6.254, 0.486, 21.857], [4.495, 4.318, 22.511], [6.669, 2.204, 20.184], [3.382, 6.762, 24.036], [2.738, 4.287, 21.483], [8.843, 5.228, 19.52], [1.984, 2.072, 16.379], [8.418, 9.488, 22.936], [9.762, 1.022, 22.38], [1.327, 0.186, 17.367], [8.774, 2.618, 24.614], [8.714, 6.949, 14.806], [1.71, 5.857, 22.002], [4.329, 1.508, 23.061], [0.067, 4.295, 18.438], [2.034, 4.988, 17.75], [8.051, 1.147, 23.495], [0.535, 6.593, 19.504], [10.003, 9.56, 21.731], [8.175, 4.274, 23.71], [4.067, 6.452, 15.358], [4.103, 5.23, 13.168], [6.13, 8.08, 15.765], [2.332, 7.89, 22.792], [1.328, 9.821, 22.541], [4.717, 4.179, 14.904], [1.726, 9.405, 15.82], [3.511, 7.963, 11.673], [8.134, 8.591, 15.915], [3.129, 2.046, 12.912], [7.203, 0.149, 15.758], [9.749, 0.707, 18.346], [5.775, 1.127, 16.982], [0.335, 2.707, 17.224], [9.393, 2.71, 19.542], [2.248, 8.906, 19.191], [7.674, 6.728, 17.276], [10.108, 5.856, 17.078], [8.584, 5.142, 15.698], [5.247, 2.236, 15.097], [4.9, 7.87, 13.978], [4.104, 0.092, 11.848], [3.572, 0.562, 16.135], [9.793, 8.006, 13.188], [1.434, 6.99, 13.139], [1.803, 5.724, 15.549], [4.083, 0.681, 14.155], [9.15, 8.885, 17.706], [5.77, 2.866, 17.907]]}, "run_times": ["melt and quench of 2 cells with the learned potential PET-MAD, 64 runs (166 atoms): 2,068 to 4,930 s each on 4 vCPUs (AMD EPYC, Intel Xeon).", "r²SCAN relaxation in VASP, 128 runs (166 atoms): 1,004 to 11,550 s each on 16 vCPUs (AMD EPYC, Intel Xeon).", "HSE06 single point in VASP, 4 runs (166 atoms): 1,607 to 2,056 s each on 16 vCPUs (AMD EPYC, Intel Xeon)."]}